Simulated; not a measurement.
{"formula": "Sr12Zn2Co6O25", "space_group": "C2/m", "property": "relaxed structure and formation energy", "method": {"name": "r²SCAN+U (U = 2.3 eV on Co)", "program": "dft", "known_error": "On oxides and halides with a U in our tests, it missed measured formation enthalpies by 0.03 eV per atom and volumes by 1% on average. Its competing phases and elements may have used any of our builds. Put on one zero, their energies agreed within 0.13 meV per atom in nine of ten, but about one magnetic run in fifty ended in another state."}, "notes": ["A learned potential took the relaxation's first steps, and DFT finished it. No distortion of lower symmetry was looked for, except any that an order of spins or orbitals brings, so the crystal may be unstable against one.", "The hull is built from a list of measured and predicted phases of these elements, in the same method. Most of those were relaxed by a learned potential and then loosely by DFT, which in a few left the potential's cell as it was.", "The energies of the metals with a U, and of O₂, F₂ and Cl₂, each have a shift that is fitted to measured formation enthalpies.", "A label such as Sr1 counts that element's sites, in the structure's order.", "The formation energy is relative to fcc Sr (ferromagnetic in r²SCAN, unlike the real metal; the moments lower that metal by about 8 meV per Sr atom), hcp Zn, Co's fitted energy and O₂'s fitted energy.", "Our list of phases has no other structure of this formula, so none was compared.", "The relaxed crystal is itself among the listed phases, one from the Materials Project.", "In our tests on oxides, the gap in r²SCAN with a U missed measured ones by 0.5 eV on average, and was about as often too wide as too narrow.", "r²SCAN+U can choose the wrong magnetic order, or give one to a crystal that really has none."], "caution": "Some of these results are doubtful; see the notes after them.", "structure": {"cell": {"a": 10.941, "b": 10.942, "c": 10.344, "beta": 105.55}, "sites": [["Sr", "4g", 0, 0.241, 0], ["Sr", "4i", 0.1624, 0, 0.6387], ["Sr", "4i", 0.2408, 0, -0.001], ["Sr", "4i", 0.3436, 0, 0.3609], ["Sr", "8j", 0.0904, 0.2528, 0.3589], ["Zn", "4i", 0.4481, 0, 0.7989], ["Co", "4i", 0.0502, 0, 0.1945], ["Co", "8j", 0.1976, 0.2506, 0.7957], ["O", "2a", 0, 0, 0], ["O", "4i", 0.0949, 0, 0.3798], ["O", "4i", 0.4005, 0, 0.6044], ["O", "8j", 0.0844, 0.1301, 0.8165], ["O", "8j", 0.0904, 0.368, 0.8363], ["O", "8j", 0.1531, 0.2459, 0.6062], ["O", "8j", 0.1729, 0.3688, 0.1652], ["O", "8j", 0.1768, 0.1309, 0.1842]], "relaxed_in": "r²SCAN+U (U = 2.3 eV on Co)", "before_relaxation": {"source": "a calculated one from the Materials Project", "space_group": "C2/m", "cell": {"a": 11.107, "b": 11.107, "c": 10.409, "beta": 105.52}, "sites": [["Sr", "4g", 0, 0.243, 0], ["Sr", "4i", 0.1649, 0, 0.6429], ["Sr", "4i", 0.2432, 0, 0.0006], ["Sr", "4i", 0.3432, 0, 0.3578], ["Sr", "8j", 0.0889, 0.254, 0.3549], ["Zn", "4i", 0.4495, 0, 0.7973], ["Co", "4i", 0.0481, 0, 0.1929], ["Co", "8j", 0.1975, 0.2497, 0.7903], ["O", "2a", 0, 0, 0], ["O", "4i", 0.0919, 0, 0.3757], ["O", "4i", 0.3966, 0, 0.6009], ["O", "8j", 0.0867, 0.1313, 0.8183], ["O", "8j", 0.0892, 0.3685, 0.8332], ["O", "8j", 0.1512, 0.2475, 0.6051], ["O", "8j", 0.173, 0.3692, 0.1664], ["O", "8j", 0.1769, 0.1322, 0.1823]]}}, "values": {"formation_energy_eV_per_atom": -2.254, "energy_above_hull_meV_per_atom": 27, "band_gap_eV": 0.62, "density_g_per_cm3": 5.39, "volume_Å3_per_atom": 13.26, "magnetic_order": "antiferromagnetic", "kind_of_order_is_decided_in_this_method": true, "net_moment_μB_per_formula_unit": 0.0, "dimensions_of_bonding": 3, "is_polar": false, "nearest_neighbours_Å": {"Co–O": 1.85, "Zn–O": 1.94, "Sr–O": 2.43}, "neighbours": {"Sr1 and Sr3": "9 O at 2.58 to 2.64 Å", "Sr2, Sr4 and Sr5": "9 O at 2.43 to 2.80 Å", "Zn": "5 O (1 at 1.94, 2 at 2.05 and 2 at 2.08 Å) [ZnO₅ square pyramid]", "Co1": "6 O at 1.85 to 2.03 Å [CoO₆ octahedron, angles 87 to 93°]", "Co2": "5 O (3 at 1.86 and 2 at 1.89 Å) [CoO₅ square pyramid]", "O1, O4 and O8": "2 Co at 1.86 to 2.03 Å (170 to 180° apart) and 4 Sr at 2.61 to 2.64 Å", "O2 and O6": "1 Co at 1.85 to 1.89 Å and 5 Sr at 2.47 to 2.80 Å", "O3": "1 Zn at 1.94 Å and 5 Sr (1 at 2.43, 1 at 2.72 and 3 at 2.73 Å)", "O5 and O7": "1 Co at 1.86 to 1.89 Å, 1 Zn at 2.05 to 2.08 Å (Co–O–Zn 157 to 158°) and 4 Sr at 2.58 to 2.75 Å"}, "shortest_distances_of_other_pairs_Å": {"Sr–Zn": 3.12, "Sr–Co": 3.13, "Sr–Sr": 3.58, "Co–Co": 3.86, "Zn–Co": 3.87}, "lowest_mixture_of_other_formulas": [{"formula": "Sr3ZnCoO6", "space_group": "R-3c", "share_of_atoms": 0.489, "formation_energy_eV_per_atom": -2.342, "structure_is_from": "the Materials Project"}, {"formula": "Sr6Co5O15", "space_group": "R3", "share_of_atoms": 0.385, "formation_energy_eV_per_atom": -2.112, "structure_is_from": "the Materials Project"}, {"formula": "Sr3Co2O6", "space_group": "R-3c", "share_of_atoms": 0.082, "formation_energy_eV_per_atom": -2.286, "structure_is_from": "the Materials Project"}, {"formula": "SrO", "space_group": "Fm-3m", "share_of_atoms": 0.044, "formation_energy_eV_per_atom": -3.05, "structure_is_from": "the Materials Project"}], "energy_above_that_mixture_meV_per_atom": 27}, "notes_on_the_results": {"notes": ["Through their 9 O, Sr1 and Sr3 each share faces with 4 Sr and 2 Co, edges with 2 Sr, 2 Zn and 4 Co, and corners with 9 Sr. Through their 9 O, Sr2 and Sr5 each share faces with 5 Sr, 1 Zn and 3 Co, edges with 4 Sr, and corners with 8 Sr and 1 Co. Through its 9 O, Sr4 shares faces with 5 Sr, 1 Zn and 3 Co, edges with 4 Sr, and corners with 8 Sr and 1 Zn. Through its 5 O, Zn shares faces with 4 Sr, edges with 4 Sr, and corners with 1 Sr and 4 Co. Through its 6 O, Co1 shares faces with 8 Sr, and corners with 1 Sr and 5 Co (Co–O–Co 170 to 180°). Through its 5 O, Co2 shares faces with 4 Sr, edges with 4 Sr, and corners with 1 Sr, 2 Zn and 2 Co (Co–O–Co 170 to 171°).", "Occupations of the d shells' natural orbitals, out of 1 for each spin, with U = 2.3 eV on Co: Co1, majority 1.00 × 3, 0.96, 0.95 and minority 0.99, 0.41, 0.21, 0.20 × 2; Co2, majority 1.00 × 3, 0.99, 0.74 and minority 0.99, 0.43, 0.39, 0.24, 0.23.", "The electrons with a U may settle in several states, and this is the lowest that a search found in this cell.", "Whether the band gap is direct is left open, since the calculated cell is nearly 4 copies of a smaller one, whose bands it folds together."]}, "run_times": {"relaxation_and_ground_state": ["The learned potential PET-OMat, first guess at the structure, which DFT may not use (45 atoms): 11 s on 4 vCPUs (AMD EPYC).", "r²SCAN+U single point, 15 runs: from 49 s (45 atoms, 12 k-points, spin-polarised, light settings) to 7.0 min (45 atoms, 36 k-points, spin-polarised, light settings) on 4 vCPUs, summing to 47 min.", "r²SCAN+U single point, 22 runs (spin-polarised): from 31 s (45 atoms, 48 k-points, light settings) to 2.1 min (90 atoms, 24 k-points, light settings) on 16 vCPUs, summing to 27 min.", "r²SCAN+U single point, 2 runs (spin-polarised, light settings): 5 s (45 atoms, 36 k-points) and 5 s (90 atoms, 24 k-points) on one H100 GPU.", "r²SCAN+U search for the lowest filling of the orbitals (45 atoms, 9 k-points, spin-polarised, light settings): 2.3 min on one H100 GPU.", "r²SCAN+U search for the lowest filling of the orbitals (45 atoms, 9 k-points, spin-polarised, light settings): 3.4 min on 4 vCPUs (Intel Xeon 6975P-C).", "r²SCAN+U relaxation, 6 runs (45 atoms, spin-polarised): from 2.6 min (75 k-points, 9 steps) to 11 min (75 k-points, 11 steps) on 16 vCPUs, summing to 37 min.", "r²SCAN+U relaxation (45 atoms, 75 k-points, 6 steps): 5 s on one H100 GPU.", "r²SCAN+U single point with band energies, 2 runs (45 atoms, 75 k-points, spin-polarised): 8 s (bands at 32 k-points) and 12 s (bands at 107 k-points) on one H100 GPU.", "r²SCAN+U single point with band energies (45 atoms, 75 k-points, bands at 10 k-points, spin-polarised): 3.6 min on 4 vCPUs (AMD EPYC 9R45).", "Together these used 21 vCPU-hours and 2.9 min of an H100."]}}